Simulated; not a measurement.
{"formula": "TiBi", "space_group": "P4/nmm", "property": "orbital make-up of the electronic states", "method": {"name": "r²SCAN+rVV10, with Löwdin's projections of the states", "program": "our DFT code", "known_error": "In our tests on 61 crystals, our DFT code and VASP agreed within 0.05 eV on a centre and 1 point on a share nine times in ten, but another choice of orbitals often changes a share by 10 to 60% of itself, and typically moves a centre by 0.1 eV, or by 0.3 for an early metal's d and 0.7 for a metal's p."}, "notes": ["Our DFT code projects the states on free atoms' orbitals, made orthogonal by Löwdin's method, and our own script averages over energy, so counts and shares are approximate.", "A shell's centre is the mean energy of the middle 80% of its filled states, over all its element's atoms, and its marks are the means around their 10% and 90% points. Its count includes its share of the bonds, so a formally empty shell has one too.", "Energies are from the Fermi level, and states are counted down to −17 eV. A shell may have gaps between its marks, so its centre is a mean and needn't be a level. Weight in a distant band can pull a mark far out, and the centre too.", "Densities of states are of both spins, and are converged to about 5%, except beside narrow peaks and in dips. Those at the Fermi level are averaged over about 0.1 eV, so beside a steep edge they take in its tail.", "The rest of the states lies in shells that aren't named, such as most elements' outer s, or in no orbital, as between the atoms. Most metals' empty p shells aren't projected on, so their neighbours' counts and shares take in part of that weight.", "These states are calculated without spin–orbit coupling, which would split Bi 6p."], "caution": "The crystal's structure or ground state is in some doubt; see the notes after the results.", "structure": {"origin_choice": 2, "cell": {"a": 3.527, "c": 7.797}, "sites": [["Ti", "2c", 0.25, 0.25, 0.0919], ["Bi", "2c", 0.25, 0.25, 0.7103]], "relaxed_in": "r²SCAN+rVV10", "starting_structure": "a calculated one from the Open Quantum Materials Database"}, "values": {"filled_shells": {"Ti 3d": {"electrons_per_atom": 2.9, "centre_eV": -1.03, "lower_mark_eV": -3.5, "upper_mark_eV": -0.2}, "Bi 6s": {"electrons_per_atom": 1.8, "centre_eV": -10.74, "lower_mark_eV": -11.8, "upper_mark_eV": -6.1}, "Bi 6p": {"electrons_per_atom": 3.4, "centre_eV": -2.49, "lower_mark_eV": -4.6, "upper_mark_eV": -0.7}}, "states_at_the_fermi_level_per_eV_per_atom": 0.67, "mean_states_per_eV_per_atom_in_ranges_from_the_fermi_level": {"−1.5 to 0 eV": 1.08, "−0.3 to 0 eV": 0.96, "0 to 0.3 eV": 0.56, "0 to 1.5 eV": 0.68}, "shares_at_the_fermi_level_percent": {"Ti 3d": 70, "Bi 6p": 25, "Bi 6s": 2, "the rest": 4}, "states_at_the_fermi_level_per_eV_per_atom_of_its_element": {"Ti 3d": 0.94, "Bi 6s": 0.027, "Bi 6p": 0.33}}, "ground_state": {"method": "r²SCAN+rVV10", "program": "our DFT code", "energy_above_hull_meV_per_atom": 37, "magnetic_order": "none"}, "notes_on_the_results": {"notes": ["Within 1.5 eV of the Fermi level the density of states, per eV and atom and averaged over about 0.1 eV, is highest (2.39) at −0.45 eV. It stays above half of that from −0.62 to −0.23 eV. Within 1.5 eV of the Fermi level it is lowest (0.40) at +0.45 eV.", "The remaining notes are on the crystal's structure and ground state.", "Another structure of this formula, one built by analogy with a form of TiSb, in space group P6_3/mmc, lies 8 meV per atom below the crystal."]}, "run_times": {"this_property": ["Our DFT code, r²SCAN+rVV10 single point with density of states (4 atoms, 500 k-points, 3,249-point k-mesh for the density of states): 20 s on 4 vCPUs (Intel Xeon)."]}}